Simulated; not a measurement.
{"formula": "K4As2O5", "space_group": "Cm", "property": "effective masses", "method": {"name": "r²SCAN without spin–orbit coupling or phonons, as the bare bands' conductivity masses, averaged over each edge's carriers at 300 K", "program": "The DFT code and BoltzTraP2 26.3.1", "known_error": "We have no test on bands as narrow as its holes', whose masses depend strongly on the functional, and whose real carriers often hop as small polarons, while in our tests the electrons' masses of 12 semiconductors were 8% off HSE06's."}, "notes": ["A carrier's mass is the harmonic mean over directions.", "The distance to the next band is the least at one k-point, among the states within 0.1 eV of the edge.", "A density-of-states mass gives the effective density of states at 300 K, and can lie under the conductivity mass where a band isn't parabolic.", "Coordinates of k are in the reciprocal axes of the conventional cell.", "The remaining notes are on the crystal's structure and ground state.", "The gap in r²SCAN is typically 20 to 30% too narrow, by our tests."], "caution": "The crystal's structure or ground state is in some doubt; see the notes after the results.", "structure": {"cell": {"a": 9.324, "b": 6.254, "c": 7.38, "beta": 99.43}, "sites": [["K", "2a", 0, 0, 0], ["K", "2a", 0.0097, 0, 0.508], ["K", "2a", 0.3332, 0, 0.3473], ["K", "2a", 0.6633, 0, 0.641], ["As", "2a", 0.3703, 0, 0.8386], ["As", "2a", 0.6636, 0, 0.1904], ["O", "2a", 0.5651, 0, 0.9549], ["O", "4b", 0.0885, 0.2827, 0.2866], ["O", "4b", 0.3835, 0.2161, 0.6962]], "relaxed_in": "r²SCAN", "starting_structure": "a calculated one from the Open Quantum Materials Database"}, "values": {"electron_mass_mₑ": 1.8, "electron_masses_by_direction_mₑ": {"at 8° from [101]": 0.85, "along b": 3.0, "at 21° from [10−1]": 6.0}, "electron_density_of_states_mass_mₑ": 2.7, "effective_density_of_conduction_states_at_300_K_per_cm3": 1.1e+20, "conduction_bottom_at": "Γ", "distance_to_the_next_conduction_band_eV": 0.39, "hole_mass_mₑ": 6.1, "hole_masses_by_direction_mₑ": {"at 19° from a": 4.1, "at 19° from the normal to the ab plane": 7.2, "along b": 8.9}, "hole_density_of_states_mass_mₑ": 4.8, "effective_density_of_valence_states_at_300_K_per_cm3": 2.6e+20, "valence_top_at": "zone-boundary point k = (1, 0, 0)", "distance_to_the_next_valence_band_eV": 0.45}, "ground_state": {"method": "r²SCAN", "program": "dft", "energy_above_hull_meV_per_atom": 26, "magnetic_order": "none"}, "notes_on_the_results": {"notes": ["The remaining notes are on the crystal's structure and ground state.", "Learned potentials relaxed some other structures of this formula and put them higher, and DFT didn't calculate them, so one may still be lower."]}, "run_times": {"this_property": ["r²SCAN single point with band energies (11 atoms, 48 k-points, bands at 82 k-points): 35 s on 4 vCPUs (Intel Xeon).", "r²SCAN single point with band energies, 4 runs (11 atoms, 48 k-points): from 12 s (bands at 261 k-points) to 18 s (bands at 320 k-points) on 16 vCPUs (Intel Xeon), summing to 62 s.", "BoltzTraP2, band interpolation and Boltzmann transport (11 atoms, 3 bands, 604 irreducible k-points): 6 s on 4 vCPUs (AMD EPYC).", "Together these used 19 vCPU-minutes."]}}